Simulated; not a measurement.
{"material": "Sc3As2", "space_group": "Pnma (62)", "method": "Plane-wave PAW DFT in our DFT code, on a perfect, fully ordered crystal, which may really be disordered, or stable only at another pressure or temperature. The main method, r²SCAN, relaxed it at 0 K within its space group, and searched its primitive cell for a lower electronic or magnetic state. Its Fermi surface is in r²SCAN, PBEsol, LAK (the meta-GGA of Lebeda, Aschebrock and Kümmel), HSE06 and r²SCAN with spin–orbit coupling, all from that structure and any moments, with no further search. Spin–orbit coupling is left out unless it's named. The interpolated bands were cut into sheets at a row of energies, for a thermal mean at 295 K, and Chambers's formula was summed over the electrons' semiclassical orbits on them, without magnetic breakdown. Except in any section on phonons, the scattering isn't calculated. Every state is assumed to have either the same mean free path λ or the same relaxation time, whose size then cancels from the weak-field Hall coefficient. In r²SCAN with spin–orbit coupling the sheets are the program's coarser ones, since the run with the usual ones failed. The Hall tensors for assumed scattering in r²SCAN with spin–orbit coupling, at 295 K, and any bands' parts of them, come instead from further runs, in which our own code summed the weak-field limit of Chambers's formula over the sheets' triangles, with no orbits. Those sheets were cut at the usual accuracy.", "definitions": "The Hall tensor R is that of E = (R B) × J, and is negative for electrons. Its mean is a third of its trace. The Hall density is 1/|eR|, from that mean, and counts the carriers only for a single round pocket. ρλ is the resistivity times an equal path, and its mean is that of the mean conductivity. The Hall mobility is the size of the mean R over the mean resistivity, so in an anisotropic metal it mixes directions. It's left out where the anisotropy is extreme, or puts it above the mobility for every choice of axes. The ballistic conductance is per area of the named plane. x lies along a, y in the plane of a and b, and z at right angles to both.", "tests": "Our tests, as shares of a Hall tensor's largest component (or of 0.5e-10 m³/C, if that is more), for assumed scattering: in the main method, finer meshes and sheets moved about 4,000 metals' tensors at 0 K by a median 0.3%, about one in 100 by over 10%, and the worst by 56%. Our own sum over the triangles stands in for the orbits where the usual sheets failed, where ρλ differs over tenfold between directions, or where the tensors at 0 and 295 K lie very far apart. In PBEsol, VASP with BoltzTraP2 repeated 131 cells of up to 8 atoms within a median 2.5% for equal paths and 5% for equal times, though a tenth were over about 20% off, and the worst 73%. The finer settings moved the mean transverse magnetoresistance at 100 T nm by a median 0.3% of itself and up to 20%, where it's over 0.001%. HSE06's k-mesh is twice as coarse as the others', and neither it nor the phonons' meshes were tested.", "lab_check": "Our Hall coefficients missed their lab check, which was fixed beforehand for equal paths. In 15 nonmagnetic compounds at room temperature, two of them silicides and none an aluminide, the main method's differed from the measured ones by a median 59%, with one sign wrong, and 5 of 14 elements' signs were wrong too. For equal times the compounds' differed by 57%, with no sign wrong. With the phonons' own scattering they differed by 39%, with no sign wrong, in the 14 that gave a value. Most of the measurements are of films or were read off figures, and three doubtful ones were left out. Other studies of three of our worst misses, which we looked for only afterwards, differ from those used by up to tenfold and lie nearer to ours, so these figures may overstate our errors up to twofold.", "series": ["Crystals in Pnma with 4+4 As and 4+4+4 X in the primitive cell: Hall coefficients"], "doubts": ["Some of these results are doubtful; see the notes after them."], "with_the_phonons'_scattering": "Its phonons weren't calculated, so its stability is unchecked too.", "Hall_coefficient_at_295_K_for_assumed_scattering_1e-10_m3_C": {"r²SCAN": {"equal_mean_free_paths": {"field along a": -2.82, "field along b": 5.31, "field along c": -4.11, "mean": -0.539}, "equal_relaxation_times": {"field along a": -1.22, "field along b": 15.5, "field along c": -0.376, "mean": 4.63}}, "PBEsol": {"equal_mean_free_paths": {"field along a": -0.831, "field along b": 3.65, "field along c": -3.47, "mean": -0.219}, "equal_relaxation_times": {"field along a": 0.409, "field along b": 15.5, "field along c": -1.26, "mean": 4.89}}, "LAK": {"equal_mean_free_paths": {"field along a": -3.06, "field along b": 5.94, "field along c": -4.62, "mean": -0.578}, "equal_relaxation_times": {"field along a": -1.37, "field along b": 16.7, "field along c": -0.625, "mean": 4.9}}, "HSE06": {"equal_mean_free_paths": {"field along a": -2.85, "field along b": 4.11, "field along c": -3.91, "mean": -0.882}, "equal_relaxation_times": {"field along a": -1.26, "field along b": 13.8, "field along c": 0.003, "mean": 4.19}}, "r²SCAN with spin–orbit coupling": {"equal_mean_free_paths": {"field along a": -2.81, "field along b": 5.32, "field along c": -4.2, "mean": -0.563}, "equal_relaxation_times": {"field along a": -1.23, "field along b": 16.2, "field along c": -0.453, "mean": 4.84}}}, "its_mean_for_equal_paths": {"sign": "All 5 methods with a value have it negative, though they share that assumption.", "range_across_methods_1e-10_m3_C": 0.663, "as_percent_of_their_mean_size": 120.0, "equal_times_give_the_opposite_sign_in": ["r²SCAN", "PBEsol", "LAK", "HSE06", "r²SCAN with spin–orbit coupling"]}, "by_band_in_r²SCAN_for_equal_paths": {"about": "The bands near the Fermi level, upwards in energy, but for those with next to no part. Two that a screw axis sticks together on a face of the zone count as one.", "bands": [{"percent_of_the_conductivity": 0.2, "part_of_the_mean_Hall_coefficient_1e-10_m3_C": 0.47}, {"percent_of_the_conductivity": 59.5, "part_of_the_mean_Hall_coefficient_1e-10_m3_C": -3.81}, {"percent_of_the_conductivity": 40.2, "part_of_the_mean_Hall_coefficient_1e-10_m3_C": 2.84}, {"percent_of_the_conductivity": 0.1, "part_of_the_mean_Hall_coefficient_1e-10_m3_C": -0.043}]}, "magnetoresistance": {"about": "The rise of the resistivity in a field, in % and to no finer than 0.001, for equal paths. It depends only on the field times the path. A mean is over fields and currents along x, y and z. These values have no lab check.", "transverse_mean": {"r²SCAN": {"100 T nm": 1.3, "1000 T nm": 46.0}, "PBEsol": {"100 T nm": 1.7, "1000 T nm": 50.0}, "LAK": {"100 T nm": 1.2, "1000 T nm": 46.0}, "HSE06": {"100 T nm": 1.1, "1000 T nm": 44.0}, "r²SCAN with spin–orbit coupling": {"100 T nm": 2.5, "1000 T nm": 69.0}}, "longitudinal_mean": {"r²SCAN": {"100 T nm": 0.47, "1000 T nm": 15.0}, "PBEsol": {"100 T nm": 0.6, "1000 T nm": 16.0}, "LAK": {"100 T nm": 0.45, "1000 T nm": 15.0}, "HSE06": {"100 T nm": 0.41, "1000 T nm": 15.0}, "r²SCAN with spin–orbit coupling": {"100 T nm": 0.45, "1000 T nm": 8.4}}, "in_r²SCAN_at_100_T_nm": {"field along x": {"current along x": 0.87, "current along y": 0.29, "current along z": 2.9}, "field along y": {"current along x": 1.3, "current along y": 0.07, "current along z": 1.2}, "field along z": {"current along x": 2.0, "current along y": 0.22, "current along z": 0.48}}}, "Fermi_surface": {"r²SCAN": {"rho_lambda_1e-16_ohm_m2": {"along a": 74.5, "along b": 17.1, "along c": 57.2, "mean": 33.5}, "mean_speed_1e5_m_s": 2.17, "ballistic_conductance_1e15_S_m2": {"(001)": 0.155, "(100)": 0.131, "(010)": 0.345, "(110)": 0.31, "(101)": 0.143, "(011)": 0.336, "(111)": 0.303}}, "PBEsol": {"rho_lambda_1e-16_ohm_m2": {"along a": 62.5, "along b": 17.7, "along c": 61.0, "mean": 33.7}, "mean_speed_1e5_m_s": 2.01, "ballistic_conductance_1e15_S_m2": {"(001)": 0.148, "(100)": 0.147, "(010)": 0.336, "(110)": 0.304, "(101)": 0.154, "(011)": 0.327, "(111)": 0.298}}, "LAK": {"rho_lambda_1e-16_ohm_m2": {"along a": 78.5, "along b": 16.8, "along c": 56.6, "mean": 33.4}, "mean_speed_1e5_m_s": 2.28, "ballistic_conductance_1e15_S_m2": {"(001)": 0.157, "(100)": 0.128, "(010)": 0.349, "(110)": 0.313, "(101)": 0.14, "(011)": 0.34, "(111)": 0.306}}, "HSE06": {"rho_lambda_1e-16_ohm_m2": {"along a": 81.9, "along b": 16.7, "along c": 56.6, "mean": 33.4}, "mean_speed_1e5_m_s": 2.84, "ballistic_conductance_1e15_S_m2": {"(001)": 0.159, "(100)": 0.123, "(010)": 0.351, "(110)": 0.314, "(101)": 0.137, "(011)": 0.343, "(111)": 0.308}}, "r²SCAN with spin–orbit coupling": {"rho_lambda_1e-16_ohm_m2": {"along a": 75.6, "along b": 17.0, "along c": 58.5, "mean": 33.6}, "mean_speed_1e5_m_s": 2.16, "ballistic_conductance_1e15_S_m2": {"(001)": 0.152, "(100)": 0.129, "(010)": 0.345, "(110)": 0.31, "(101)": 0.141, "(011)": 0.337, "(111)": 0.304}}}, "at_0_K": {"Hall_coefficient_1e-10_m3_C": {"r²SCAN": {"equal_mean_free_paths": {"field along a": -5.32, "field along b": 9.84, "field along c": -7.82, "mean": -1.1}, "equal_relaxation_times": {"field along a": -1.46, "field along b": 17.0, "field along c": -1.12, "mean": 4.81}}}, "largest_change_of_a_component_with_finer_meshes_and_sheets_in_r²SCAN": {"equal_mean_free_paths": {"1e-10_m3_C": 0.07, "percent_of_the_largest_component": 0.7}, "equal_relaxation_times": {"1e-10_m3_C": 0.025, "percent_of_the_largest_component": 0.1}}}, "copper_calculated_likewise": {"Hall_coefficient_at_295_K_1e-10_m3_C": {"with_the_phonons'_scattering": {"r²SCAN": -0.399, "PBEsol": -0.389, "RPBE": -0.477}, "equal_mean_free_paths": {"r²SCAN": -0.357, "PBEsol": -0.358, "LAK": -0.35, "HSE06": -0.375}, "equal_relaxation_times": {"r²SCAN": -0.452, "PBEsol": -0.453, "LAK": -0.444, "HSE06": -0.472}}, "transverse_magnetoresistance_at_100_T_nm_percent": {"r²SCAN": 0.027, "PBEsol": 0.027, "LAK": 0.027, "HSE06": 0.028}}, "structure_in_r²SCAN": {"conventional_cell": {"lengths_A": [7.1426, 3.8786, 14.7643], "angles_deg": [90.0, 90.0, 90.0]}, "primitive_vectors_A": [[7.1426, 0.0, 0.0], [0.0, 3.8786, 0.0], [0.0, 0.0, 14.7643]], "fractional_sites": [["Sc", 0.0036, 0.25, 0.1039], ["Sc", 0.4964, 0.75, 0.6039], ["Sc", 0.9964, 0.75, 0.8961], ["Sc", 0.5036, 0.25, 0.3961], ["Sc", 0.1627, 0.25, 0.7245], ["Sc", 0.3373, 0.75, 0.2245], ["Sc", 0.8373, 0.75, 0.2755], ["Sc", 0.6627, 0.25, 0.7755], ["Sc", 0.3619, 0.25, 0.931], ["Sc", 0.1381, 0.75, 0.431], ["Sc", 0.6381, 0.75, 0.069], ["Sc", 0.8619, 0.25, 0.569], ["As", 0.1227, 0.25, 0.2941], ["As", 0.3773, 0.75, 0.7941], ["As", 0.8773, 0.75, 0.7059], ["As", 0.6227, 0.25, 0.2059], ["As", 0.2538, 0.25, 0.5438], ["As", 0.2462, 0.75, 0.0438], ["As", 0.7462, 0.75, 0.4562], ["As", 0.7538, 0.25, 0.9562]]}, "notes_on_the_results": {"doubts": ["In HSE06 the program warned of a possible lower state, with a gap or unpaired spins, though true metals can get that warning too. None was searched for.", "The mean Hall coefficient's sign depends on the scattering: r²SCAN's for equal paths is the opposite of that for equal times, and so may be wrong.", "In r²SCAN its bands' parts of the mean Hall coefficient for equal paths nearly cancel, so unequal scattering could change even its sign.", "In r²SCAN its ρλ differs 4.4-fold between directions, so a polycrystal's Hall coefficient can lie far from this mean."]}, "run_times": ["r²SCAN relaxation of the crystal, with a search for lower electronic states, in our DFT code (20 atoms): 528 s on 32 vCPUs (Intel Xeon).", "r²SCAN Fermi sheets at 295 K, with their orbits in a magnetic field, in our DFT code (20 atoms): 186 s on 16 vCPUs (AMD EPYC).", "r²SCAN Fermi sheets at 0 K, with their orbits in a magnetic field, in our DFT code, 2 runs (20 atoms): 41 to 147 s each on 16 vCPUs (AMD EPYC, Intel Xeon).", "PBEsol Fermi sheets at 295 K, with their orbits in a magnetic field, in our DFT code (20 atoms): 277 s on 16 vCPUs (AMD EPYC).", "LAK Fermi sheets at 295 K, with their orbits in a magnetic field, in our DFT code (20 atoms): 127 s on 16 vCPUs (AMD EPYC).", "HSE06 Fermi sheets at 295 K, with their orbits in a magnetic field, in our DFT code (20 atoms): 766 s on 16 vCPUs (Intel Xeon).", "r²SCAN with spin–orbit coupling Fermi sheets at 295 K, with their orbits in a magnetic field, in our DFT code, in which at least one calculation stopped for want of memory: 332 s on 16 vCPUs (AMD EPYC).", "r²SCAN with spin–orbit coupling Fermi sheets at 295 K, with their orbits in a magnetic field, in our DFT code (20 atoms): 130 s on 16 vCPUs (Intel Xeon).", "r²SCAN with spin–orbit coupling Fermi sheets at 295 K, for the sum over their triangles, in our DFT code (20 atoms): 2,232 s on 16 vCPUs (Intel Xeon)."]}